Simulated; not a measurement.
{"formula": "PdCu", "space_group": "Pm-3m", "property": "orbital make-up of the electronic states", "method": {"name": "r²SCAN, with Löwdin's projections of the states", "program": "our DFT code", "known_error": "In our tests on 61 crystals, our DFT code and VASP agreed within 0.05 eV on a centre and 1 point on a share nine times in ten, but another choice of orbitals often changes a share by 10 to 60% of itself, and typically moves a centre by 0.1 eV, or by 0.3 for an early metal's d and 0.7 for a metal's p."}, "notes": ["Our DFT code projects the states on free atoms' orbitals, made orthogonal by Löwdin's method, and our own script averages over energy, so counts and shares are approximate.", "A shell's centre is the mean energy of the middle 80% of its filled states, over all its element's atoms, and its marks are the means around their 10% and 90% points. Its count includes its share of the bonds, so a formally empty shell has one too.", "Energies are from the Fermi level, and states are counted down to −12 eV. A shell may have gaps between its marks, so its centre is a mean and needn't be a level. Weight in a distant band can pull a mark far out, and the centre too.", "Densities of states are of both spins, and are converged to about 5%, except beside narrow peaks and in dips. Those at the Fermi level are averaged over about 0.1 eV, so beside a steep edge they take in its tail.", "The rest of the states lies in shells that aren't named, such as most elements' outer s, or in no orbital, as between the atoms. Most metals' empty p shells aren't projected on, so their neighbours' counts and shares take in part of that weight."], "caution": "The crystal's structure or ground state is in some doubt; see the notes after the results.", "structure": {"cell": {"a": 2.98}, "sites": [["Pd", "1a", 0, 0, 0], ["Cu", "1b", 0.5, 0.5, 0.5]], "relaxed_in": "r²SCAN", "starting_structure": "a measured one from the Crystallography Open Database"}, "values": {"filled_shells": {"Pd 4d": {"electrons_per_atom": 9.5, "centre_eV": -2.37, "lower_mark_eV": -4.4, "upper_mark_eV": -0.4}, "Cu 3d": {"electrons_per_atom": 9.8, "centre_eV": -1.94, "lower_mark_eV": -3.7, "upper_mark_eV": -0.7}}, "states_at_the_fermi_level_per_eV_per_atom": 0.55, "mean_states_per_eV_per_atom_in_ranges_from_the_fermi_level": {"−1.5 to 0 eV": 2.73, "−0.3 to 0 eV": 1.69, "0 to 0.3 eV": 0.27, "0 to 1.5 eV": 0.21}, "shares_at_the_fermi_level_percent": {"Pd 4d": 45, "Cu 3d": 40, "the rest": 15}, "states_at_the_fermi_level_per_eV_per_atom_of_its_element": {"Pd 4d": 0.5, "Cu 3d": 0.44}}, "ground_state": {"method": "r²SCAN", "program": "our DFT code", "energy_above_hull_meV_per_atom": 0, "magnetic_order": "none"}, "notes_on_the_results": {"notes": ["Within 1.5 eV of the Fermi level the density of states, per eV and atom and averaged over about 0.1 eV, is highest (4.96) at −1.30 eV. It stays above half of that from −1.58 to −0.93 eV. Within 1.5 eV of the Fermi level it is lowest (0.16) at +1.10 eV.", "The remaining notes are on the crystal's structure and ground state.", "Learned potentials relaxed some other structures of this formula and put them higher, and DFT didn't calculate them, so one may still be lower."]}, "run_times": {"this_property": ["Our DFT code, r²SCAN single point with density of states (2 atoms, 12×12×12 k-mesh, 22×22×22 k-mesh for the density of states): 6 s on 4 vCPUs (Intel Xeon)."]}}